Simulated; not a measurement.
{"subject": "Diffusion of one Ir adatom on Ir(111) with Ni in a quarter of its top layer", "series": ["Ir adatoms on Ir(111), with a solute in a quarter of its top layer, in which the solute changes"], "substrate": "The cell has Ir₆₀Ni₄ and one adatom, in 10.83 × 10.83 Å at 60°, and is 22.1 Å high. It was cut from the fcc crystal (a = 3.830 Å in PBEsol), with close-packed rows along x, and its lowest 32 atoms are held. The added element's arrangement is a chosen model, p(2×2), and wasn't compared with others, such as mixed, clustered or misfitted ones. The clean slab was relaxed in each semilocal method, also from one random shake, which found nothing lower by over 0.02 eV. No other reconstruction was tried, whatever the real face does.", "method": {"PBEsol": "Plane-wave PAW in the DFT code, with a cutoff of 420 eV (the middle of a smooth one), 3 × 3 k-points centred on Γ, Gaussian smearing of 0.15 eV extrapolated to zero, and a dipole correction. Spin is collinear, with a free moment. Each site and saddle is converged to 0.03 eV/Å on DFT's own forces, and each saddle's DFT curvature along its path is negative or nearly zero, unless a doubt says otherwise. Forces had an SCF tolerance of 1e-6 eV an atom, which is looser than the default. Each energy had the default, and the program's search for lower electronic states. In a magnetic slab that search keeps the order of the slab's moments.", "r²SCAN+rVV10": "Converged in the same way at its own lattice constant (+0.1%), with a cutoff of 570 eV. Its points began at PBEsol's, and it had no search of its own for other sites or paths.", "RPBE": "Converged in the same way at its own lattice constant (+1.5%), with a cutoff of 420 eV. PBEsol's points didn't give its barriers, so it had a search of its own, from those paths.", "search": "The learned potential PET-OMat-S v1.0.0 and then PET-OMAD-S v1.0.0, corrected to this case's 23 PBEsol points, proposed the structures. From 9 unlike places it found 4 sites and traced 4 paths between sites, and 5 exchanges with one surface atom, of which DFT followed the lowest if it came within about 0.6 eV of the hops. Every energy here is DFT's, but which sites a saddle joins, and the stability of each point in other directions, rest on that corrected potential. An exchange that DFT didn't follow can still end far below the adatom's lowest site.", "left_out": "The energies have no zero-point or thermal part, and no spin–orbit coupling. The cell is neutral, and the surface has no defects but those named."}, "known_errors": ["No measurement on a strained, capped, alloyed or partly covered metal was compared. Against 87 measured barriers on flat faces, mostly of metals, r²SCAN+rVV10's median error is 26% (0.08 eV), more often too high than too low, which misses our mark of 20%. Between cases that share an adatom or a substrate and differ by over 0.1 eV, it has the right order in 169 of 186 pairs, with a mean error of 47% of the mean difference. The measurements have errors too, and those of different laboratories sometimes differ severalfold. On the 67 that all three have, the median errors are 25% in r²SCAN+rVV10, 26% in PBEsol and 19% in RPBE.", "Against 26 measured adsorption energies of metal atoms, nearly all on metals, r²SCAN+rVV10's median error is 26% (0.53 eV; always guessing the measured median gives 15%), and it binds too strongly in 21. That misses our mark of 10%.", "A harder search from other starts, begun on another potential, was made for 24 random cases of this sort. It changed none of 31 barriers by over 0.03 eV, and 2 more had a value in only one of the searches. Rearranged structures are only met by chance, and it met one over 0.1 eV below the usual search's lowest in 1 of those cases. In one its lowest site was 1.6 eV (20%) higher.", "In 15 random cases on flat metals, two more layers with a finer k-mesh and more vacuum changed barriers by a mean of 0.01 eV (2% of their mean size) and at most 0.03 eV, and adsorption energies by a mean of 0.04 eV (1% or less of their mean size) and at most 0.14 eV. In 1 case the larger cell gave no barrier. In one more the two cells' lowest sites were unlike structures, 2.8 eV apart.", "In 11 random cases on flat metals, a wider cell changed barriers by a mean of 0.01 eV (3% of their mean size) and at most 0.07 eV, and adsorption energies by a mean of 0.04 eV (1% of their mean size) and at most 0.11 eV. In one more the two cells' lowest sites were unlike structures, 1.1 eV apart."], "meanings": "An adsorption energy is from the clean slab and the free atom, and is negative where the atom binds. A barrier for hopping is the highest saddle on the lowest route that was found from the adatom's lowest site to a copy of it, less that site's energy. A structure counts as rearranged, and not as a site, if an atom of the slab has left its place, or if the adatom lies over 2 Å below where it would touch the slab from above (by covalent radii). In an exchange the adatom takes a surface atom's place, and that atom becomes the adatom. Its barrier also counts from the lowest site.", "doubts": ["Some of these results are doubtful; see the notes after them."], "energies_eV": {"barrier for hopping, in the easiest direction": {"PBEsol": 0.73, "r²SCAN+rVV10": 0.623, "RPBE": 0.713}, "barrier for exchange with a surface atom": {"RPBE": 1.357}, "adsorption energy": {"PBEsol": -6.607, "r²SCAN+rVV10": -5.858, "RPBE": -5.187}}, "agreement_between_methods": ["The barrier for hopping spans 0.107 eV among these 3 methods, or 16% of their mean size.", "The adsorption energy spans 1.420 eV among these 3 methods, or 24% of their mean size.", "They agree on the sign of each energy that more than one of them gives."], "rates_per_second": {"about": "At 25, 100, 250 and 400 °C, for crossing one copy of that saddle from the site that its barrier counts from, by transition-state theory with no tunnelling or recrossing. Every method takes PBEsol's prefactors, which treat the adatom alone, on a held slab, as a quantum harmonic oscillator. The prefactors haven't been checked against measurements, and an error of 0.1 eV in a barrier changes a rate 49-fold at 25 °C and 5.6-fold at 400 °C.", "hopping, in the easiest direction": {"prefactor": "2.9e12, 2.9e12, 2.9e12, 2.9e12 (from vibrations of 3.1, 3.1 and 4.9 THz at the site, and 3.2 and 5.0 THz across the saddle)", "PBEsol": "1.3e0, 4.0e2, 2.7e5, 1.0e7", "r²SCAN+rVV10": "8.6e1, 1.1e4, 2.9e6, 6.3e7", "RPBE": "2.6e0, 6.9e2, 3.9e5, 1.3e7", "fastest_over_slowest": "64, 28, 11, 6.3"}, "exchange with a surface atom": {"prefactor": "2.9e12, 2.9e12, 2.9e12, 2.9e12 (assumed to be that for hopping in the easiest direction, so these rates may be tenfold off or more)", "RPBE": "3.4e-11, 1.4e-6, 2.5e-1, 2.0e2"}}, "routes_in_PBEsol": {"barrier for hopping, in the easiest direction": "Routes of this height span the whole plane. On the corrected potential one of them has 4 moves, of 1.7, 1.4, 1.4 and 1.7 Å, and advances by (-5.4, 0.0) Å."}, "sites_and_saddles_in_PBEsol": {"lowest site": {"place": "an hcp hollow (above an atom of the second layer)", "nearest_neighbours_A": "3 Ir at 2.42", "height_over_the_clean_slab's_outermost_atom_A": 1.76, "most_displaced_atom_of_the_slab": "Ir, by 0.18 Å", "adatom's_Bader_charge_e": -0.1, "adatom's_Hirshfeld_moment_muB": 0.0, "change_in_the_work_function_eV": -0.45, "atoms_around_the_adatom_A": "Ir 0.00 0.00 0.00; Ir 0.00 -1.73 -1.69; Ir -1.50 0.87 -1.69; Ir 1.50 0.87 -1.69; Ni -2.74 -1.58 -1.79; Ni 2.74 -1.58 -1.79; Ni 0.00 3.16 -1.79; Ir 0.00 0.00 -3.87"}, "saddle of the hop": {"energy_over_the_lowest_site_eV": 0.73, "place": "0.3 Å from a bridge", "nearest_neighbours_A": "2 Ir at 2.38", "height_over_the_clean_slab's_outermost_atom_A": 1.87, "most_displaced_atom_of_the_slab": "Ir, by 0.14 Å", "adatom's_Bader_charge_e": -0.12, "adatom's_Hirshfeld_moment_muB": 0.26, "cell's_moment_muB": 0.39, "change_in_the_work_function_eV": -0.43, "adatom's_rough_share_of_the_motion_along_the_path": 0.9, "atoms_around_the_adatom_A": "Ir 0.00 0.00 0.00; Ir -1.00 -1.14 -1.83; Ir 0.49 1.43 -1.83; Ni 1.76 -1.02 -1.85; Ir -2.29 1.32 -1.84; Ir 0.43 -3.42 -1.87; Ir 3.17 1.34 -1.87; Ir -0.95 0.55 -4.01"}, "other site 1": {"energy_over_the_lowest_site_eV": 0.319, "place": "an hcp hollow (above an atom of the second layer)", "nearest_neighbours_A": "1 Ni at 2.34, 2 Ir at 2.38", "height_over_the_clean_slab's_outermost_atom_A": 1.54, "most_displaced_atom_of_the_slab": "Ni, by 0.31 Å", "adatom's_Bader_charge_e": -0.12, "adatom's_Hirshfeld_moment_muB": 0.0, "change_in_the_work_function_eV": -0.27, "atoms_around_the_adatom_A": "Ir 0.00 0.00 0.00; Ni 1.53 0.88 -1.54; Ir -0.12 -1.86 -1.48; Ir -1.67 0.82 -1.48; Ir 2.62 -1.57 -1.52; Ir -0.05 3.06 -1.52; Ir -2.83 -1.63 -1.54; Ir -0.09 -0.05 -3.64"}}, "in_the_other_searches": {"RPBE": {"lowest site": {"place": "an hcp hollow (above an atom of the second layer)", "nearest_neighbours_A": "3 Ir at 2.45", "size_of_the_adatom's_moment_muB": 0.0}, "saddle of the easiest hop": {"place": "a bridge", "nearest_neighbours_A": "1 Ni at 2.38, 1 Ir at 2.39, 1 Ir at 2.74", "size_of_the_adatom's_moment_muB": 0.85}}}, "clean_surface": {"work_function_eV": {"PBEsol": 5.5, "r²SCAN+rVV10": 5.46, "RPBE": 5.23}, "top_layer's_d_band_centre_from_the_Fermi_level_eV": {"PBEsol": {"Ir": -2.12, "Ni": -1.5}}, "largest_Hirshfeld_moment_of_an_atom_muB": {"PBEsol": 0.0, "r²SCAN+rVV10": 0.8, "RPBE": 0.0}}, "free_atom": {"moment_muB": {"PBEsol": 3.0, "r²SCAN+rVV10": 3.0, "RPBE": 3.0}}, "notes_on_the_results": {"doubts": ["The clean slab is magnetic in r²SCAN+rVV10 (up to 0.80 μB on an atom), but not in PBEsol and RPBE. That magnetism may be an error of the functional, which its values then carry."]}, "run_times": ["r²SCAN+rVV10 relaxation of a bulk metal in the DFT code (1 atoms): 12 s on 8 vCPUs (AMD EPYC).", "r²SCAN+rVV10 relaxation of a clean slab (64 atoms): 770 s on 16 vCPUs (Intel Xeon).", "PBEsol relaxation of a bulk metal in the DFT code (1 atoms): 8 s on 8 vCPUs (AMD EPYC).", "PBEsol relaxation of a clean slab, 2 runs (64 atoms): 52 to 255 s each on 16 vCPUs (Intel Xeon).", "search for sites and paths on the learned potential PET-OMat-S v1.0.0 (65 atoms): 335 s on 8 vCPUs (AMD EPYC).", "PBEsol single points that steer the search in the DFT code, 7 runs (65 atoms): 63 to 223 s each on 16 vCPUs (AMD EPYC, Intel Xeon).", "search for sites and paths on the learned potential PET-OMAD-S v1.0.0, corrected to the DFT points so far, 2 runs (65 atoms): 140 to 244 s each on 8 vCPUs (Intel Xeon).", "PBEsol points that settle a minimum, and its search for lower states, in the DFT code, 2 runs (65 atoms): 534 to 542 s each on 16 vCPUs (Intel Xeon).", "PBEsol points that settle a saddle, and its search for lower states, in the DFT code, 2 runs (65 atoms): 521 to 574 s each on 16 vCPUs (AMD EPYC, Intel Xeon).", "PBEsol single point of a clean slab, with the search for lower states, in the DFT code (64 atoms): 188 s on 16 vCPUs (AMD EPYC).", "PBEsol states of a free atom in the DFT code (1 atoms): 30 s on 8 vCPUs (AMD EPYC).", "PBEsol single points for the adatom's vibrations in the DFT code, 2 runs (65 atoms): 126 to 534 s each on 16 vCPUs (AMD EPYC).", "r²SCAN+rVV10 single point of a clean slab, with the search for lower states, in the DFT code (64 atoms): 742 s on 16 vCPUs (Intel Xeon).", "r²SCAN+rVV10 states of a free atom in the DFT code (1 atoms): 242 s on 8 vCPUs (AMD EPYC).", "r²SCAN+rVV10 points that settle a minimum, and its search for lower states, in the DFT code (65 atoms): 586 s on 16 vCPUs (AMD EPYC).", "r²SCAN+rVV10 points that settle a saddle, and its search for lower states, in the DFT code, 2 runs (65 atoms): 770 to 1,350 s each on 16 vCPUs (AMD EPYC).", "RPBE relaxation of a bulk metal in the DFT code (1 atoms): 9 s on 8 vCPUs (AMD EPYC).", "RPBE relaxation of a clean slab, 2 runs (64 atoms): 44 to 329 s each on 16 vCPUs (AMD EPYC, Intel Xeon).", "RPBE single point of a clean slab, with the search for lower states, in the DFT code (64 atoms): 285 s on 16 vCPUs (AMD EPYC).", "RPBE states of a free atom in the DFT code (1 atoms): 49 s on 8 vCPUs (AMD EPYC).", "RPBE points that settle a minimum, and its search for lower states, in the DFT code (65 atoms): 525 s on 16 vCPUs (Intel Xeon).", "RPBE points that settle a saddle, and its search for lower states, in the DFT code, 3 runs (65 atoms): 438 to 2,201 s each on 16 vCPUs (Intel Xeon).", "search for sites and paths on the learned potential PET-OMat-S v1.0.0, corrected to the DFT points so far, 3 runs (65 atoms): 130 to 277 s each on 8 vCPUs (AMD EPYC, Intel Xeon).", "RPBE single points that steer the search in the DFT code, 5 runs (65 atoms): 89 to 193 s each on 16 vCPUs (AMD EPYC, Intel Xeon)."]}